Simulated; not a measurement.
{"formula": "Ba7Zr(BO3)6", "space_group": "R-3", "property": "point defect", "of": {"defect": "N on O's site", "site": ["O", "18f", 0.0382, 0.1495, 0.3839]}, "method": {"name": "r²SCAN supercell at one k-point, searched from several starting structures in PBEsol, relaxed in VASP, given its energies by single points in our DFT code, corrected for its size, and set against HSE06's band edges", "program": "VASP 6.6.1 for the supercells' structures, with our DFT code for their energies, our DFT code for the band edges and the permittivity, and pydefect 0.10.1 for the correction", "known_error": "Twenty-four acceptors' levels were 0.26 eV from measured ones on average, and mostly too deep; formation energies were 0.5 eV off for Schottky and Frenkel pairs, nearly all in halides, and a like calculation of neutral oxygen vacancies was 0.8 eV off. All those tests but the oxygen vacancies' had VASP's energies for the supercells, and not our DFT code's. The cells weren't relaxed again in our DFT code, which would usually change the energies only slightly. A capture's relaxation and emission peak are more sensitive to that."}, "notes": ["The remaining notes are on the crystal's structure and ground state.", "The gap in r²SCAN is typically 20 to 30% too narrow, by our tests."], "caution": "Some of these results are doubtful; see the notes after them.", "structure": {"cell": {"a": 13.146, "c": 9.697}, "sites": [["Ba", "3a", 0, 0, 0], ["Ba", "18f", 0.0396, 0.4667, 0.309], ["Zr", "3b", 0, 0, 0.5], ["B", "18f", 0.0583, 0.1952, 0.248], ["O", "18f", -0.0032, 0.7459, 0.7961], ["O", "18f", 0.0382, 0.1495, 0.3839], ["O", "18f", 0.0443, 0.8656, 0.1677]], "relaxed_in": "r²SCAN", "starting_structure": "a guess, made by putting other elements into another crystal's structure, and relaxing or resizing it with learned potentials"}, "values": {"host_band_gap_eV": 5.74, "stable_charges": [1, 0, -1], "transition_levels": [{"charges": "+1/0", "above_valence_band_eV": null, "below_conduction_band_eV": null}, {"charges": "0/-1", "above_valence_band_eV": 2.13, "below_conduction_band_eV": 3.62}], "formation_energy_with_fermi_level_at_valence_band_top_eV": {"+1": null, "0": 2.37, "-1": 4.5}, "formation_energy_with_fermi_level_in_mid_gap_eV": 1.63, "growth_for_these_energies": {"favours_the_defect": "most", "chemical_potentials_from_elements_at_0_K_eV": {"N": -1.03, "O": -3.63}, "in_equilibrium_with": ["N₂ gas at 1000 K and 1 bar", "solid Ba₃(BO₃)₂ from our own calculations", "solid BN from the Materials Project", "solid BaZrO₃ from the Materials Project"]}, "unpaired_electrons": {"+1": null, "0": 1, "-1": 0}, "capture_of_a_carrier": {"charge_before": 0, "captures": "electron", "zero_phonon_line_eV": 3.61, "relaxation_energy_eV": null, "mean_phonon_energy_meV": null, "huang_rhys_factor": null, "classical_barrier_to_nonradiative_capture_eV": null, "emission_peak_if_radiative_eV": null, "emission_width_at_300_K_eV": null}}, "ground_state": {"method": "r²SCAN", "program": "our DFT code", "energy_above_hull_meV_per_atom": 0, "magnetic_order": "none"}, "notes_on_the_results": {"notes": ["Charges from +1 to −1 were calculated, in a supercell of 64 atoms whose images lie 10.0 Å apart. There, at one mean-value k-point, away from Γ, VASP relaxed eleven defect structures with PBEsol, and then, with r²SCAN, the best at each charge that the defect held. A relaxation stops, often at its first step in the second functional, once it is predicted to gain under 4 meV more in the first or 8 meV in the second, and that gain is counted. One that runs out of steps may have up to 50 meV left. The size correction (after Kumagai and Oba) uses a static permittivity of 12.1 to 12.5 by axis. Of three sites it is on the one that is lowest at a charge of −1, by 0.74 and 1.03 eV in PBEsol. Its other charges were started only there, and on another site its levels may differ.", "Aligned by the mean electrostatic potential, HSE06's valence-band top lies 0.82 eV below r²SCAN's, and its conduction-band bottom 0.39 eV above r²SCAN's, whose gap is 4.53 eV with the supercell's settings. Unless it is said below, a deep level stays put while those edges move, so its depth changes by that edge's shift.", "The formation energies and levels are from single points in our DFT code with r²SCAN, at the same k-point, on the structures that VASP relaxed: the perfect cell's and the defect's at charges of +1, 0 and −1. The elements' energies are our DFT code's too, as the chemical potentials are. The structures, the spins, the orbitals that decide which states count and the relaxation that follows a capture are VASP's. So are r²SCAN's own gap and band edges above, and the energy by which the perfect crystal traps a carrier, which therefore compares only roughly with the energies here.", "At a charge of −1, it has 1 B at 1.45 Å and 1 Zr at 1.99 Å, where O had 1 B at 1.42 Å and 1 Zr at 2.10 Å. At a charge of 0, with one unpaired electron and 69% of the atoms' spin on one N, it has 1 B at 1.44 Å and 1 Zr at 2.18 Å, where O had 1 B at 1.42 Å and 1 Zr at 2.10 Å. At a charge of +1, it has 1 B at 1.40 Å, 1 O at 1.69 Å and 1 Zr at 2.28 Å, where O had 1 B at 1.42 Å and 1 Zr at 2.10 Å, and lies 0.3 Å off the site.", "At a charge of 0 the defect can capture an electron from the conduction-band bottom, which frees 3.61 eV. The energy that the atoms then give to phonons is too sensitive to the small forces that were left on the initial structure, so it isn't given, and nor is what follows from it. Any error in HSE06's gap passes into these energies. The electron is taken from its band's edge, though by this method it first traps itself in this crystal, by 1.09 eV, which would lower the zero-phonon line by as much.", "N₂ and O₂ are taken as no richer than at 1000 K and 1 bar, and all else is at 0 K. With the Fermi level less than 1.25 eV below the conduction-band bottom its energy is below zero, so it would form until it had pushed the Fermi level back.", "The level (+1/0) lies inside r²SCAN's own valence band, and would leave the gap if it moved with that edge to HSE06's. By this method, the last hole at a charge of +1 is bound hardly more deeply, if at all, than one that traps itself in the perfect crystal, which gains 0.95 eV with its self-interaction avoided. So it may belong or pass to the host, and that charge may not be stable. Only the nearest neighbours are listed, so longer bonds may be left out. HSE06 often makes so wide a gap too narrow, by a few tenths of an eV or, in the widest, by over 2 eV, so levels may lie further from one edge or both than is given, and one just inside the true gap may be missed. The edges' error also passes into the formation energies of charged states, and of those with a shallow or localised carrier.", "With two or more holes, this defect may have a lower structure than the search found, since the atoms around it can then bond or move in more ways than were tried. So the values that this is likeliest to change aren't given, and the others are for the structures that were found."]}, "run_times": {"this_property": ["Our DFT code, r²SCAN single point (32 atoms, 3×3×3 k-mesh): 19 s on 4 vCPUs (Intel Xeon).", "Our DFT code, HSE06 single point with band energies (32 atoms, 3×3×3 k-mesh, bands at 1 k-point): 2.6 min on 16 vCPUs (AMD EPYC).", "Our DFT code, r²SCAN single point with band energies (32 atoms, 54 k-points, bands at 4 k-points): 10 s on 16 vCPUs (AMD EPYC).", "Our DFT code, r²SCAN DFPT Γ-point phonons, permittivity and Born charges with their ground state (32 atoms, 3×3×3 k-mesh, further k-points of its own for the field's response): 58 s on 16 vCPUs (AMD EPYC).", "pydefect, finite-size charge corrections, 12 runs: 2 to 3 s each on 4 vCPUs (AMD EPYC), summing to 33 s.", "Our DFT code, r²SCAN single point, 4 runs (64 atoms, 1 k-point): from 17 s (charged cell) to 65 s (spin-polarised) on 4 vCPUs (Intel Xeon), summing to 2.1 min.", "Its runs, timed or not, include those on the perfect crystal, and any on an element, but not those behind its hull of competing phases."]}}